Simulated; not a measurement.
{"formula": "GdRu3B2", "space_group": "P6/mmm", "property": "orbital make-up of the electronic states", "method": {"name": "r²SCAN, with Löwdin's projections of the states", "program": "our DFT code", "known_error": "In our tests on 61 crystals, our DFT code and VASP agreed within 0.05 eV on a centre and 1 point on a share nine times in ten, but another choice of orbitals often changes a share by 10 to 60% of itself, and typically moves a centre by 0.1 eV, or by 0.3 for an early metal's d and 0.7 for a metal's p."}, "notes": ["Our DFT code projects the states on free atoms' orbitals, made orthogonal by Löwdin's method, and our own script averages over energy, so counts and shares are approximate.", "A shell's centre is the mean energy of the middle 80% of its filled states, over all its element's atoms, and its marks are the means around their 10% and 90% points. Its count includes its share of the bonds, so a formally empty shell has one too.", "r²SCAN puts Gd's filled 4f states about 3 eV too high, and its empty ones too low.", "Energies are from the Fermi level, and states are counted down to −12 eV, or −17 for Gd 5d and B 2p. A shell may have gaps between its marks, so its centre is a mean and needn't be a level. Weight in a distant band can pull a mark far out, and the centre too.", "Densities of states are of both spins, and are converged to about 5%, except beside narrow peaks and in dips. Those at the Fermi level are averaged over about 0.1 eV, so beside a steep edge they take in its tail.", "The rest of the states lies in shells that aren't named, such as most elements' outer s, or in no orbital, as between the atoms. Most metals' empty p shells aren't projected on, so their neighbours' counts and shares take in part of that weight.", "The d shell of Gd is wide enough to take in part of the neighbours' states, so its weight in the filled states and at the Fermi level can be too high.", "These states are calculated without spin–orbit coupling, which would split Gd 4f.", "The remaining notes are on the crystal's structure and ground state.", "r²SCAN can choose the wrong magnetic order in a metal."], "values": {"filled_shells": {"Gd 5d": {"electrons_per_atom": 2.0, "centre_eV": -2.41, "lower_mark_eV": -6.0, "upper_mark_eV": -0.6}, "Gd 4f": {"electrons_per_atom": 7.1, "centre_eV": -4.63, "lower_mark_eV": -4.8, "upper_mark_eV": -4.4}, "Ru 4d": {"electrons_per_atom": 7.2, "centre_eV": -2.58, "lower_mark_eV": -5.7, "upper_mark_eV": -0.5}, "B 2p": {"electrons_per_atom": 2.3, "centre_eV": -3.8, "lower_mark_eV": -5.8, "upper_mark_eV": -1.2}}, "states_at_the_fermi_level_per_eV_per_atom": 0.62, "mean_states_per_eV_per_atom_in_ranges_from_the_fermi_level": {"−1.5 to 0 eV": 1.03, "−0.3 to 0 eV": 0.7, "0 to 0.3 eV": 0.49, "0 to 1.5 eV": 0.37}, "shares_at_the_fermi_level_percent": {"Ru 4d": 83, "B 2p": 7, "Gd 5d": 5, "Gd 4f": 1, "the rest": 4}, "states_at_the_fermi_level_per_eV_per_atom_of_its_element": {"Gd 5d": 0.18, "Gd 4f": 0.034, "Ru 4d": 1.04, "B 2p": 0.13}}, "structure": {"cell": {"a": 5.495, "c": 3.019}, "sites": [["Gd", "1a", 0, 0, 0], ["Ru", "3g", 0.5, 0, 0.5], ["B", "2c", "1/3", "2/3", 0]], "relaxed_in": "r²SCAN", "starting_structure": "a measured one from the Crystallography Open Database"}, "ground_state": {"method": "r²SCAN", "program": "our DFT code", "energy_above_hull_meV_per_atom": 6, "magnetic_order": "ferromagnetic"}, "notes_on_the_results": {"notes": ["Within 1.5 eV of the Fermi level the density of states, per eV and atom and averaged over about 0.1 eV, is highest (1.39) at −0.95 eV. It stays above half of that from −1.78 to −0.23 eV, which reaches beyond those 1.5 eV. Within 1.5 eV of the Fermi level it is lowest (0.23) at +1.00 eV."]}, "run_times": {"this_property": ["Our DFT code, r²SCAN single point with density of states (6 atoms, 768 k-points, 4,312-point k-mesh for the density of states, spin-polarised): 27 s on 16 vCPUs (AMD EPYC)."]}}